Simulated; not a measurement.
{"formula": "BaMgRu2O8", "space_group": "P-3", "property": "Mössbauer parameters", "of": {"nucleus": "99Ru"}, "method": {"name": "r²SCAN", "program": "dft", "known_error": "In our tests its isomer shifts missed 11 measured ones by 0.06 mm/s on average, of a range of 1.9."}, "notes": ["The parameters are for atoms at rest. Velocities are for the γ ray of 89.4 keV. The coupling is eQVzz, for the excited level's tabulated quadrupole moment Q of +231 mb (Stone, IAEA, INDC(NDS)-0833, 2021).", "The hyperfine field rests on the calculated magnetic order, leaves out its orbital and dipolar parts, which can be as large, and isn't given as a value. In our tests on two oxides, with parallel spins, it was 0.9 and 2.9 times the measured one.", "The isomer shift is against Ru metal, from the density at the nucleus by a straight line that is fitted to the measured shifts of 11 sites. Four of those are complex ions, which we calculated in salts of our own choice. We haven't compared this nucleus's calculated couplings with measured ones.", "The gradients are those of the magnetic state, whose order, uneven filling of the orbitals or slight distortion can give a site a gradient or an asymmetry that the structure's symmetry forbids.", "The gradient at Ru depends on how its open d shell is filled, which spin–orbit coupling, left out here, can change. In our tests on four salts of Fe with nearly degenerate d orbitals, the splittings were mostly 1.6 to 3 times too large.", "The remaining notes are on the crystal's structure and ground state.", "r²SCAN can choose the wrong magnetic order, or give one to a crystal that really has none."], "caution": "The crystal's structure or ground state is in some doubt; see the notes after the results.", "values": {"sites": {"Ru": {"isomer_shift_mm_per_s": 0.46, "quadrupole_coupling_mm_per_s": 0.27, "Vzz_1e21_V_per_m2": 3.45, "asymmetry": 0, "Vzz_axis": "along c (towards a neighbouring O)", "contact_hyperfine_field_T": null}}}, "structure": {"cell": {"a": 5.39, "c": 7.398}, "sites": [["Ba", "1a", 0, 0, 0], ["Mg", "1b", 0, 0, 0.5], ["Ru", "2d", "1/3", "2/3", 0.2697], ["O", "2d", "1/3", "2/3", 0.0304], ["O", "6g", 0.0546, 0.3182, 0.3242]], "relaxed_in": "r²SCAN", "starting_structure": "a calculated one from the Alexandria database"}, "ground_state": {"method": "r²SCAN", "program": "dft", "energy_above_hull_meV_per_atom": 95, "magnetic_order": "antiferromagnetic"}, "notes_on_the_results": {"notes": ["At Ru the calculation gives a contact hyperfine field of size 30.5 T.", "By Löwdin's projections, Ru's d orbitals hold 5.95 electrons, and dxy + dx²−y² − (dxz + dyz)/2 − dz² is −0.17, with z along the axis of Vzz. These counts move charge from anions to cations, so they compare only between sites with like neighbours, and to about 0.03 electron. A positive imbalance makes Vzz more positive, but uneven p orbitals, which aren't counted, often outweigh it.", "The remaining notes are on the crystal's structure and ground state.", "Without a U, the gap in r²SCAN of a compound with moments on an open d shell can be several times too narrow.", "The ground state leaves out spin–orbit coupling, which is strong on Ru, and can change or remove the moments, and with them the order and any gap."]}, "run_times": {"this_property": ["r²SCAN single point with electric field gradients (24 atoms, 96 k-points, spin-polarised): 13 s on 16 vCPUs (AMD EPYC).", "r²SCAN single point (24 atoms, 96 k-points, spin-polarised): 18 s on 16 vCPUs (AMD EPYC).", "Together these used 8.3 vCPU-minutes."]}}